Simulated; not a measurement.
{"formula": "Co2ZrSi", "space_group": "Cmcm", "property": "magnetic ordering temperature, exchange couplings and magnons", "method": {"name": "r²SCAN linear response, with a classical Monte Carlo", "program": "The DFT code and UppASD 6.0.2"}, "notes": ["The spins are turned slightly, with all the electrons free to relax, and the energy is mapped on E = −Σ J e·e over pairs of unit vectors, so a positive J favours parallel spins.", "The Curie–Weiss temperature is much rougher than an ordering temperature, and can have the wrong sign where couplings compete.", "A coupling's neighbours are the number of such pairs that an atom of its first site has, on average.", "With the same couplings, quantum spins S would have mean-field and Curie–Weiss temperatures (S + 1)/S times as large as these classical ones.", "The remaining notes are on the crystal's structure and ground state.", "r²SCAN puts the magnetic metals Cr, Fe and Co too low in energy beside many of their compounds, so one that has been made can seem unstable, most of all where that element is among its competing phases.", "r²SCAN can choose the wrong magnetic order, or give one to a crystal that really has none."], "caution": "Some of these results are doubtful; see the notes after them.", "structure": {"cell": {"a": 3.255, "b": 9.954, "c": 6.83}, "sites": [["Co", "8f", 0, 0.1425, 0.049], ["Zr", "4c", 0, 0.4605, 0.25], ["Si", "4c", 0, 0.7363, 0.25]], "relaxed_in": "r²SCAN", "starting_structure": "a calculated one from the Alexandria database"}, "values": {"neel_temperature_K": 523, "mean_field_temperature_K": 726, "curie_weiss_temperature_K": -340, "model_keeps_the_order": true, "magnon_bandwidth_meV": 459, "fastest_magnon_speed_km_per_s": 95, "slowest_magnon_speed_km_per_s": 70, "mean_spins_with_what_they_induce_μB": {"Co": 1.09}, "chief_couplings": [{"pair": "Co–Co", "distance_Å": 2.75, "neighbours": 1, "spins": "opposed", "J_meV": -14.5}, {"pair": "Co–Co", "distance_Å": 2.77, "neighbours": 2, "spins": "opposed", "J_meV": -17.2}, {"pair": "Co–Co", "distance_Å": 2.91, "neighbours": 1, "spins": "opposed", "J_meV": -4.1}, {"pair": "Co–Co", "distance_Å": 3.26, "neighbours": 2, "spins": "parallel", "J_meV": 29.1}, {"pair": "Co–Co", "distance_Å": 4.08, "neighbours": 1, "spins": "opposed", "J_meV": -56.9}, {"pair": "Co–Co", "distance_Å": 5.23, "neighbours": 2, "spins": "opposed", "J_meV": -2.6}, {"pair": "Co–Co", "distance_Å": 5.23, "neighbours": 4, "spins": "parallel", "J_meV": 0.5}, {"pair": "Co–Co", "distance_Å": 5.91, "neighbours": 4, "spins": "opposed", "J_meV": -2.3}]}, "ground_state": {"method": "r²SCAN", "program": "dft", "energy_above_hull_meV_per_atom": 69, "magnetic_order": "antiferromagnetic"}, "notes_on_the_results": {"notes": ["In this calculation it is an insulator, with a gap of 0.23 eV. That is judged on a k-mesh, between whose points so narrow a gap may close.", "All of one atom's couplings add up to: Co +188 meV. In such a sum each counts as positive where it favours this order. The model fades them out between 7 and 14 Å, and each sum is of the faded ones, though the chief couplings are given whole. In the model, parallel spins lie 138 meV per spin above this order, with the structure held.", "In the model this order is stable against every small turn, so no spiral, canting or other order lies lower.", "The magnons are from linear spin-wave theory without anisotropy. The highest magnons lie above this calculation's gap of about 0.23 eV, though the theory assumes that they lie far below the electrons' own excitations. So their bandwidth may be far too high.", "The response is on a k-mesh of 300 points, with a smearing of 0.05 eV.", "The remaining notes are on the crystal's structure and ground state.", "Calculated moments can open a gap as narrow as this crystal's in one that is really a metal, as r²SCAN's do in TaSe₂, though a real gap may also be wider."]}, "run_times": {"this_property": ["r²SCAN single point (8 atoms, 144 k-points, spin-polarised, light settings): 13 s on 4 vCPUs (AMD EPYC).", "r²SCAN single point with exchange couplings (8 atoms, 300 k-points, spin-polarised): 2.6 min on 16 vCPUs (Intel Xeon).", "UppASD, classical Heisenberg Monte Carlo temperature scan with the model's ground state and spin waves (4 spins and 824 couplings per cell, supercells of some thousands of spins): 3.3 min on 2 vCPUs (AMD EPYC).", "Together these used 49 vCPU-minutes."]}}